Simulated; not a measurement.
{"formula": "Mg6AuGa2", "space_group": "P-62m", "property": "plasma frequency and Fermi velocity", "method": {"name": "r²SCAN", "program": "The DFT code and BoltzTraP2 26.3.1", "known_error": "In our tests on 28 metals, its plasma frequencies missed the measured ones by 13% in the median and were mostly too high, most of all in the magnets Fe and FeSn, at 1.7 and 2.6 times the measured."}, "notes": ["BoltzTraP2 interpolated the bands from 1708 irreducible k-points. The sums over the Fermi surface are at 300 K, without spin–orbit coupling. The plasma frequency is Drude's, unscreened. All electrons are taken to have one mean free path λ, which isn't calculated. Correlations that make electrons heavier are left out."], "values": {"plasma_frequency_eV": 5.18, "rms_fermi_velocity_1e5_m_per_s": 7.73, "resistivity_times_mean_free_path_1e-16_ohm_m2": 15.4, "lowest_plasma_frequency_eV": 4.67, "highest_plasma_frequency_eV": 6.09, "resistivity_times_mean_free_path_along_best_axis_1e-16_ohm_m2": 12.5, "resistivity_times_mean_free_path_along_worst_axis_1e-16_ohm_m2": 17.4}, "structure": {"cell": {"a": 7.761, "c": 3.374}, "sites": [["Mg", "3f", 0.3802, 0, 0], ["Mg", "3g", 0.7255, 0, 0.5], ["Au", "1a", 0, 0, 0], ["Ga", "2d", "1/3", "2/3", 0.5]], "relaxed_in": "r²SCAN", "starting_structure": "a calculated one from the Alexandria database"}, "ground_state": {"method": "r²SCAN", "program": "dft", "energy_above_hull_meV_per_atom": 5, "magnetic_order": "none"}, "notes_on_the_results": {"notes": ["The plasma frequency is 4.67 eV in the ab plane and 6.09 along c, with a root mean square of 5.18. On their own k-mesh, these sums have 0.34 states per eV and atom at the Fermi level.", "The resistivity times λ is 17.4 × 10⁻¹⁶ Ω m² in the ab plane and 12.5 along c, with a harmonic mean of 15.4."]}, "run_times": {"this_property": ["r²SCAN single point with band energies, 2 runs (9 atoms, 300 k-points): 22 s (bands at 120 k-points) and 25 s (bands at 56 k-points) on 4 vCPUs (AMD EPYC).", "r²SCAN single point with band energies, 7 runs (9 atoms, 300 k-points): from 12 s (bands at 266 k-points) to 44 s (bands at 1,708 k-points) on 16 vCPUs (AMD EPYC), summing to 2.2 min.", "BoltzTraP2, band interpolation and Boltzmann transport, 5 runs (9 atoms, 7 bands): from 12 s (56 irreducible k-points) to 46 s (1,708 irreducible k-points) on 4 vCPUs (AMD EPYC), summing to 1.8 min.", "Together these used 46 vCPU-minutes."]}}